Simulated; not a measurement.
{"formula": "Na5CoO2S", "space_group": "P4/mmm", "property": "band gap", "method": {"name": "HSE06, without phonons or spin–orbit coupling", "program": "dft", "known_error": "In our tests on 44 magnetic insulators of 3d metals, HSE06 missed the measured gap, mostly an edge of absorption, by 0.7 eV on average, and was usually too wide."}, "notes": ["Whether the gap is direct is judged in the zone of the magnetic cell, which is twice as large as the crystal's primitive cell and folds its bands.", "Excitations within a partly filled d shell can absorb light far below this gap.", "The remaining notes are on the crystal's structure and ground state.", "r²SCAN can choose the wrong magnetic order, or give one to a crystal that really has none."], "caution": "The crystal's structure or ground state is in some doubt; see the notes after the results.", "values": {"band_gap_eV": 2.74, "gap_type": "indirect", "least_direct_gap_eV": 2.91}, "structure": {"cell": {"a": 4.552, "c": 8.019}, "sites": [["Na", "1a", 0, 0, 0], ["Na", "4i", 0, 0.5, 0.2451], ["Co", "1b", 0, 0, 0.5], ["O", "2g", 0, 0, 0.2808], ["S", "1c", 0.5, 0.5, 0]], "relaxed_in": "r²SCAN", "starting_structure": "a measured one from the Crystallography Open Database"}, "ground_state": {"method": "r²SCAN", "program": "dft", "energy_above_hull_meV_per_atom": null, "band_gap_eV": 1.53, "magnetic_order": "antiferromagnetic"}, "notes_on_the_results": {"notes": ["The remaining notes are on the crystal's structure and ground state.", "In its magnetic order, a distortion shifts atoms by up to 0.02 Å, which is averaged out in the structure that is given."]}, "run_times": {"this_property": ["HSE06 single point with band energies (18 atoms, 30 k-points, bands at 6 k-points, spin-polarised): 77 s on 16 vCPUs (Intel Xeon).", "PBEsol+U single point (18 atoms, 12 k-points, spin-polarised): 16 s on 4 vCPUs (Intel Xeon).", "PBEsol+U single point (18 atoms, 12 k-points, spin-polarised): 7 s on 16 vCPUs (Intel Xeon).", "PBEsol+U search for the lowest filling of the orbitals (18 atoms, 12 k-points, spin-polarised, light settings): 99 s on 4 vCPUs (Intel Xeon).", "HSE06 single point with band energies (18 atoms, 30 k-points, bands at 6 k-points, spin-polarised): 11 min on 16 vCPUs (Intel Xeon).", "Together these used 3.5 vCPU-hours."]}}